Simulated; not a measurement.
{"formula": "ZrNb3Zn8", "space_group": "P3m1", "property": "Bader charges", "method": {"name": "r²SCAN, with Bader's analysis of the density", "program": "our DFT code", "known_error": "In our tests on over 100 crystals, our DFT code's and VASP's mean charges of an element differed by 0.01 e in the median, and by about 0.3 e at most, in perchlorates, where our DFT code's match a calculation with all the electrons."}, "notes": ["Sites are numbered by element in the order of the structure's list, and are given only where an element's atoms differ by 0.05 e or more.", "A Bader charge is not an oxidation state: in a salt it's usually smaller, and in an alloy it also counts how the atoms share the space.", "Our own script averages the atoms' charges, and gives any maximum of the density on a bond between two like atoms of a non-metal or metalloid to those atoms.", "Electrons between the atoms, as in an electride, count as an atom's unless the density has a maximum there.", "The remaining notes are on the crystal's structure and ground state.", "r²SCAN can give a metal moments that are too large, or that the real one lacks, and can choose the wrong order."], "values": {"mean_charges_e": {"Zr": 1.29, "Nb": 0.62, "Zn": -0.39}, "charges_of_unlike_sites_e": {"Nb1": 0.63, "Nb2": 0.69, "Nb3": 0.55, "Zn1": -0.3, "Zn2": -0.5, "Zn3": -0.42, "Zn4": -0.37}, "mean_basin_volumes_Å3": {"Zr": 15.2, "Nb": 17.3, "Zn": 14.4}}, "structure": {"cell": {"a": 5.077, "c": 8.173}, "sites": [["Zr", "1a", 0, 0, 0], ["Nb", "1a", 0, 0, 0.3679], ["Nb", "1b", "1/3", "2/3", 0.5013], ["Nb", "1b", "1/3", "2/3", 0.8591], ["Zn", "1c", "2/3", "1/3", 0.4322], ["Zn", "1c", "2/3", "1/3", 0.9309], ["Zn", "3d", 0.4942, 0.5058, 0.1874], ["Zn", "3d", 0.8386, 0.1614, 0.6778]], "relaxed_in": "r²SCAN", "starting_structure": "a calculated one from the Alexandria database"}, "ground_state": {"method": "r²SCAN", "program": "our DFT code", "energy_above_hull_meV_per_atom": 24, "magnetic_order": "antiferromagnetic"}, "run_times": {"this_property": ["Our DFT code, r²SCAN single point with Bader charges (24 atoms, 288 k-points, spin-polarised): 2.8 min on 16 vCPUs (AMD EPYC)."]}}